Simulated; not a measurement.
{"formula": "Sr4Cr3O10", "space_group": "I4/mmm", "property": "Bader charges", "method": {"name": "r²SCAN+U (U = 1 eV on Cr), with Bader's analysis of the density", "program": "our DFT code", "known_error": "In our tests on over 100 crystals, our DFT code's and VASP's mean charges of an element differed by 0.01 e in the median, and by about 0.3 e at most, in perchlorates, where our DFT code's match a calculation with all the electrons."}, "notes": ["Sites are numbered by element in the order of the structure's list, and are given only where an element's atoms differ by 0.05 e or more.", "A Bader charge is not an oxidation state: in a salt it's usually smaller, and in an alloy it also counts how the atoms share the space.", "Our own script averages the atoms' charges, and gives any maximum of the density on a bond between two like atoms of a non-metal or metalloid to those atoms.", "The remaining notes are on the crystal's structure and ground state.", "r²SCAN+U can choose the wrong magnetic order, or give one to a crystal that really has none."], "values": {"mean_charges_e": {"Sr": 1.61, "Cr": 2.07, "O": -1.26}, "charges_of_unlike_sites_e": {"O1": -1.27, "O2": -1.19, "O3": -1.31, "O4": -1.28}, "mean_basin_volumes_Å3": {"Sr": 15.4, "Cr": 6.6, "O": 12.1}}, "structure": {"cell": {"a": 3.858, "c": 27.247}, "sites": [["Sr", "4e", 0, 0, 0.2998], ["Sr", "4e", 0, 0, 0.4324], ["Cr", "2a", 0, 0, 0], ["Cr", "4e", 0, 0, 0.1384], ["O", "4c", 0, 0.5, 0], ["O", "4e", 0, 0, 0.0685], ["O", "4e", 0, 0, 0.2074], ["O", "8g", 0, 0.5, 0.1374]], "relaxed_in": "r²SCAN+U (U = 1 eV on Cr)", "starting_structure": "a calculated one from the Open Quantum Materials Database"}, "ground_state": {"method": "r²SCAN+U", "program": "our DFT code", "energy_above_hull_meV_per_atom": 20, "magnetic_order": "antiferromagnetic"}, "notes_on_the_results": {"notes": ["The remaining notes are on the crystal's structure and ground state.", "In our tests on oxides of tetravalent or pentavalent Cr, so narrow a gap in r²SCAN with a U was typically a quarter of HSE06's. So it may be several times too narrow, though the only one that we could set against measurement was too wide."]}, "run_times": {"this_property": ["Our DFT code, r²SCAN+U single point with Bader charges (34 atoms, 100 k-points, spin-polarised): 58 s on 16 vCPUs (AMD EPYC)."]}}